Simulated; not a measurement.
{"formula": "PdCuSb4", "space_group": "P2_1/c", "property": "Mössbauer parameters", "of": {"nucleus": "121Sb"}, "method": {"name": "r²SCAN", "program": "dft", "known_error": "In our tests its isomer shifts missed 16 measured ones by 0.5 mm/s on average, and its quadrupole couplings missed 83 measured ones of various elements, three of them Sb's, by 10% in the median."}, "notes": ["The parameters are for atoms at rest. Velocities are for the γ ray of 37.13 keV. The coupling is eQVzz, for the ground level's tabulated quadrupole moment Q of −543 mb (Stone, IAEA, INDC(NDS)-0833, 2021). A site's number counts its element's sites in the structure's order.", "The isomer shift is against InSb, from the density at the nucleus by a straight line that is fitted to the measured shifts of 16 sites. In our tests that line put InSb itself at +0.47 mm/s, and not at zero. How well it ranks similar crystals hasn't been tested.", "Spin–orbit coupling is left out, which can move the gradients at and beside Sb. In our tests it moved some heavy elements' by next to nothing, and Bi's in Bi₂Se₃ by over half.", "Where the asymmetry is near 1, the signs and Vzz's axis say little."], "caution": "Some of these results are doubtful; see the notes after them.", "values": {"sites": {"Sb1": {"isomer_shift_mm_per_s": -1.43, "quadrupole_coupling_mm_per_s": -2.09, "Vzz_1e21_V_per_m2": 4.78, "asymmetry": 0.91, "Vzz_axis": "at 60° to its shortest bond (to Cu)"}, "Sb2": {"isomer_shift_mm_per_s": -1.79, "quadrupole_coupling_mm_per_s": 1.93, "Vzz_1e21_V_per_m2": -4.4, "asymmetry": 0.52, "Vzz_axis": "towards a neighbouring Pd"}}, "mean_isomer_shift_mm_per_s": -1.61}, "structure": {"cell": {"a": 6.469, "b": 6.498, "c": 6.501, "beta": 89.85}, "sites": [["Pd", "2a", 0, 0, 0], ["Cu", "2d", 0.5, 0, 0.5], ["Sb", "4e", 0.1292, 0.1257, 0.6264], ["Sb", "4e", 0.3745, 0.6301, 0.6287]], "relaxed_in": "r²SCAN", "starting_structure": "a calculated one from the Alexandria database"}, "ground_state": {"method": "r²SCAN", "program": "dft", "energy_above_hull_meV_per_atom": 61, "magnetic_order": "none"}, "notes_on_the_results": {"notes": ["At Sb1, a coarser mesh of k-points changes the quadrupole coupling by 0.14 mm/s.", "At Sb2, a coarser mesh of k-points changes the quadrupole coupling by 0.10 mm/s.", "By Löwdin's projections, Sb1's valence shell holds 1.75 s and 3.30 p electrons, of which the p orbital along the axis of Vzz holds 1.03 electrons, and the two across it 1.13 each on average; Sb2's valence shell holds 1.79 s and 3.33 p electrons, of which the p orbital along the axis of Vzz holds 1.15 electrons, and the two across it 1.09 each on average. These counts move charge from anions to cations, so they compare only between sites with like neighbours, and to about 0.03 electron. In our tests an imbalance of under 0.2 electron followed the gradient poorly. In a few test crystals an s electron was worth about −19 mm/s of shift, and a p electron +1."]}, "run_times": {"this_property": ["r²SCAN single point with electric field gradients, 2 runs (12 atoms): 16 s (320 k-points) and 30 s (686 k-points) on 16 vCPUs (AMD EPYC).", "r²SCAN single point (12 atoms, 320 k-points): 26 s on 16 vCPUs (AMD EPYC).", "Together these used 19 vCPU-minutes."]}}